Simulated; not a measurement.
{"formula": "TlGeI3", "space_group": "Pnma", "property": "effective masses", "method": {"name": "r²SCAN+rVV10 without spin–orbit coupling or phonons, as the bare bands' conductivity masses, averaged over each edge's carriers at 300 K", "program": "The DFT code and BoltzTraP2 26.3.1", "known_error": "Without spin–orbit coupling, masses in compounds of Tl, Pb, Bi, Po or At can be far off, and in our tests on two lead chalcogenides were about four times the measured ones or more."}, "notes": ["A carrier's mass is the harmonic mean over directions.", "The distance to the next band is the least at one k-point, among the states within 0.1 eV of the edge.", "Spin–orbit coupling on its heavy atoms can change the masses markedly.", "Coordinates of k are in the reciprocal axes of the conventional cell.", "The remaining notes are on the crystal's structure and ground state.", "Without spin–orbit coupling, the gap in r²SCAN+rVV10 of a halide of Tl or Pb is typically about 10% too narrow.", "With spin–orbit coupling a gap in r²SCAN+rVV10 is usually too narrow, so it needn't be nearer the real one than the gap without."], "caution": "The crystal's structure or ground state is in some doubt; see the notes after the results.", "values": {"electron_mass_mₑ": 0.36, "electron_masses_by_direction_mₑ": {"along b": 0.2, "along a": 0.5, "along c": 0.81}, "electron_density_of_states_mass_mₑ": 0.63, "effective_density_of_conduction_states_at_300_K_per_cm3": 1.2e+19, "conduction_bottom_at": "near k = (0.48, 0, 0)", "distance_to_the_next_conduction_band_eV": 0.0, "hole_mass_mₑ": 0.96, "hole_masses_by_direction_mₑ": {"along b": 0.77, "along a": 1.0, "along c": 1.1}, "hole_density_of_states_mass_mₑ": 1.3, "effective_density_of_valence_states_at_300_K_per_cm3": 3.9e+19, "valence_top_at": "near k = (0, 0.17, 0)", "distance_to_the_next_valence_band_eV": 0.02}, "structure": {"cell": {"a": 10.13, "b": 4.364, "c": 16.224}, "sites": [["Tl", "4c", 0.0629, 0.25, 0.172], ["Ge", "4c", 0.3375, 0.25, 0.9406], ["I", "4c", 0.2083, 0.25, 0.7853], ["I", "4c", 0.3364, 0.25, 0.5082], ["I", "4c", 0.4788, 0.25, 0.114]], "relaxed_in": "r²SCAN+rVV10", "starting_structure": "a calculated one from the Materials Project"}, "ground_state": {"method": "r²SCAN+rVV10", "program": "dft", "energy_above_hull_meV_per_atom": 0, "magnetic_order": "none"}, "notes_on_the_results": {"notes": ["The remaining notes are on the crystal's structure and ground state.", "Only estimates put some other structures of this formula higher, so one may still be lower. They rest partly on a stored DFT result in the DFT code's r²SCAN, shifted by a fit to the scale of the DFT code's r²SCAN+rVV10, and partly on a structure that a learned potential relaxed, and DFT didn't.", "The ground state's band edges weren't searched for again with spin–orbit coupling, so its gap with that may be too wide."]}, "run_times": {"this_property": ["r²SCAN+rVV10 single point with band energies, 6 runs (20 atoms, 16 k-points): from 13 s (bands at 22 k-points) to 78 s (bands at 320 k-points) on 16 vCPUs (AMD EPYC), summing to 4.9 min.", "r²SCAN+rVV10 single point with band energies (20 atoms, 16 k-points, bands at 2 k-points): 16 s on 4 vCPUs (AMD EPYC).", "BoltzTraP2, band interpolation and Boltzmann transport (20 atoms, 8 bands, 622 irreducible k-points): 11 s on 4 vCPUs (AMD EPYC).", "Together these used 80 vCPU-minutes."]}}